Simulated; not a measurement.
{"formula": "Ba2CuIn7", "space_group": "P-4m2", "property": "plasma frequency and Fermi velocity", "method": {"name": "r²SCAN", "program": "The DFT code and BoltzTraP2 26.3.1", "known_error": "In our tests on 28 metals, its plasma frequencies missed the measured ones by 13% in the median and were mostly too high, most of all in the magnets Fe and FeSn, at 1.7 and 2.6 times the measured."}, "notes": ["The sums over the Fermi surface are at 300 K, without spin–orbit coupling. The plasma frequency is Drude's, unscreened. All electrons are taken to have one mean free path λ, which isn't calculated. Correlations that make electrons heavier are left out."], "caution": "Some of these results are doubtful; see the notes after them.", "structure": {"cell": {"a": 4.883, "c": 11.995}, "sites": [["Ba", "2g", 0, 0.5, 0.2414], ["Cu", "1a", 0, 0, 0], ["In", "1b", 0.5, 0.5, 0], ["In", "1c", 0.5, 0.5, 0.5], ["In", "1d", 0, 0, 0.5], ["In", "2g", 0, 0.5, 0.6411], ["In", "2g", 0, 0.5, 0.8804]], "relaxed_in": "r²SCAN", "starting_structure": "a calculated one from the Alexandria database"}, "values": {"plasma_frequency_eV": 3.91, "rms_fermi_velocity_1e5_m_per_s": 6.81, "resistivity_times_mean_free_path_1e-16_ohm_m2": 23.0, "lowest_plasma_frequency_eV": 2.86, "highest_plasma_frequency_eV": 4.34, "resistivity_times_mean_free_path_along_best_axis_1e-16_ohm_m2": 18.8, "resistivity_times_mean_free_path_along_worst_axis_1e-16_ohm_m2": 41.9}, "ground_state": {"method": "r²SCAN", "program": "dft", "energy_above_hull_meV_per_atom": 59, "magnetic_order": "none"}, "notes_on_the_results": {"notes": ["The plasma frequency is 4.34 eV in the ab plane and 2.86 along c, with a root mean square of 3.91. On their own k-mesh, these sums have 0.36 states per eV and atom at the Fermi level.", "The resistivity times λ is 18.8 × 10⁻¹⁶ Ω m² in the ab plane and 41.9 along c, with a harmonic mean of 23.0.", "A check of the slopes at some points suggests that the interpolation makes the plasma frequency about 4% too low."]}, "run_times": {"this_property": ["r²SCAN single point with band energies (10 atoms, 192 k-points, bands at 40 k-points): 25 s on 4 vCPUs (AMD EPYC).", "r²SCAN single point with band energies, 16 runs (10 atoms, 192 k-points): from 17 s (bands at 84 k-points) to 2.1 min (bands at 2,174 k-points) on 16 vCPUs (AMD EPYC), summing to 16 min.", "BoltzTraP2, band interpolation and Boltzmann transport, 5 runs (10 atoms): from 4 s (4 bands, 40 irreducible k-points) to 15 s (4 bands, 1,245 irreducible k-points) on 4 vCPUs (AMD EPYC), summing to 38 s.", "BoltzTraP2, band interpolation and Boltzmann transport, 2 runs (10 atoms, 5 bands): 60 s (3,200 irreducible k-points) and 7.5 min (8,694 irreducible k-points) on 32 vCPUs (AMD EPYC).", "Together these used 8.8 vCPU-hours."]}}